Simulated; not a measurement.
{"formula": "IrIn4S2", "space_group": "C2/m", "property": "relaxed structure and formation energy", "method": {"name": "r²SCAN+rVV10", "program": "dft"}, "notes": ["A learned potential took the relaxation's first steps, and DFT finished it. No distortion of lower symmetry was looked for, except any that an order of spins or orbitals brings, so the crystal may be unstable against one.", "The values with spin–orbit coupling rest on a further run, with no atom moved. All the others leave it out.", "The hull is built from a list of measured and predicted phases of these elements, in the same method. Most of those were relaxed by a learned potential and then loosely by DFT, which in a few left the potential's cell as it was.", "In our tests the cohesive energies of 22 transition metals missed by 0.4 eV per atom on average, and a compound carries its elements' errors in proportion.", "The states at the Fermi level are averaged over about 0.1 eV.", "A label such as In1 counts that element's sites, in the structure's order.", "The formation energy is relative to fcc Ir, fcc In and orthorhombic S₈.", "Our list of phases has no other structure of this formula, so none was compared."], "structure": {"cell": {"a": 11.706, "b": 3.899, "c": 7.597, "beta": 106.92}, "sites": [["Ir", "2a", 0, 0, 0], ["In", "4i", 0.119, 0, 0.3467], ["In", "4i", 0.3706, 0, 0.0773], ["S", "4i", 0.3516, 0, 0.4174]], "relaxed_in": "r²SCAN+rVV10", "before_relaxation": {"source": "a calculated one from the Alexandria database", "space_group": "C2/m", "cell": {"a": 12.088, "b": 3.968, "c": 7.668, "beta": 106.95}, "sites": [["Ir", "2a", 0, 0, 0], ["In", "4i", 0.1229, 0, 0.3447], ["In", "4i", 0.3765, 0, 0.0839], ["S", "4i", 0.3508, 0, 0.4202]]}}, "values": {"formation_energy_eV_per_atom": -0.447, "energy_above_hull_meV_per_atom": 67, "cohesive_energy_eV_per_atom": 3.92, "band_gap_eV": 0.0, "states_at_fermi_level_per_eV_per_atom": 0.15, "unenhanced_sommerfeld_coefficient_mJ_per_K2_per_mol_of_atoms": 0.35, "density_g_per_cm3": 7.16, "volume_Å3_per_atom": 23.7, "magnetic_order": "none", "formation_energy_with_spin_orbit_eV_per_atom": -0.44, "band_gap_with_spin_orbit_eV": 0.0, "states_at_fermi_level_with_spin_orbit_per_eV_per_atom": 0.15, "dimensions_of_bonding": 3, "is_polar": false, "nearest_neighbours_Å": {"In–S": 2.6, "Ir–In": 2.6}, "neighbours": {"Ir": "6 In (2 at 2.60 and 4 at 2.64 Å) [octahedron, angles 85 to 95°]", "In1": "1 Ir at 2.60 Å and 3 S (2 at 2.60 and 1 at 2.62 Å) [InS₃, with angles of 86 and 97°]", "In2": "2 Ir at 2.64 Å, 1 S at 2.66 Å and 2 In at 3.35 Å", "S": "4 In (2 at 2.60, 1 at 2.62 and 1 at 2.66 Å)"}, "shortest_distances_of_other_pairs_Å": {"Ir–Ir": 3.9}, "lowest_mixture_of_other_formulas": [{"formula": "InS", "space_group": "Pnnm", "share_of_atoms": 0.571, "formation_energy_eV_per_atom": -0.706, "structure_is_from": "the Materials Project"}, {"formula": "IrIn2", "space_group": "Fm-3m", "share_of_atoms": 0.429, "formation_energy_eV_per_atom": -0.257, "structure_is_from": "Alexandria"}], "energy_above_that_mixture_meV_per_atom": 67}, "notes_on_the_results": {"notes": ["Through its 3 S, In1 shares edges with 2 In, and corners with 5 In (In–S–In 97 to 130°). Through its 1 S, In2 shares corners with 3 In (In–S–In 100 to 130°). That count leaves out Ir.", "No moments survive from a start with parallel spins. The first, coarse run had moments, which died in the relaxation."], "on_the_method": {"known_error": "On compounds with a large volume per atom in our tests, it missed measured formation enthalpies by 0.06 eV per atom and volumes by 1.7% on average. Its competing phases and elements may have used any of our builds. Put on one zero, their energies agreed within 0.13 meV per atom in nine of ten, but about one magnetic run in fifty ended in another state."}}, "run_times": {"relaxation_and_ground_state": ["The learned potential PET-MAD, first guess at the structure, which DFT may not use (7 atoms): 13 s on 4 vCPUs (AMD EPYC).", "r²SCAN+rVV10 single point, 2 runs (7 atoms): 9 s (225 k-points, light settings) and 12 s (60 k-points, spin-polarised) on 4 vCPUs (AMD EPYC).", "r²SCAN+rVV10 single point, 2 runs (7 atoms): 6 s (225 k-points, spin-polarised, light settings) and 9 s (648 k-points) on 16 vCPUs (AMD EPYC).", "r²SCAN+rVV10 relaxation, 2 runs (7 atoms, 225 k-points, spin-polarised, 6 steps): 16 s each on 16 vCPUs (AMD EPYC).", "r²SCAN+rVV10 single point with band energies (7 atoms, 288 k-points, bands at 429 k-points): 8 s on 16 vCPUs (AMD EPYC).", "r²SCAN+rVV10 single point with density of states (7 atoms, 128 k-points, 1,024-point k-mesh for the density of states): 8 s on 16 vCPUs (AMD EPYC).", "r²SCAN+rVV10+SOC single point with density of states (7 atoms, 128 k-points, 1,024-point k-mesh for the density of states): 20 s on 16 vCPUs (AMD EPYC).", "Together these used 24 vCPU-minutes."]}}